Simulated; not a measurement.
{"formula": "Ca2CuO3", "space_group": "Immm", "property": "sound speeds, the Debye temperature, and rough estimates of the thermal conductivity", "method": {"name": "Christoffel's equation for sound, starting from the crystal as relaxed in vdW-DF3-opt2", "program": "VASP 6.6.1", "run_in": "vdW-DF3-opt2", "by_quantity": ["Debye temperature, longitudinal speed of sound, transverse speed of sound: vdW-DF3-opt2, from the elastic constants"], "in_general": "The elastic constants, from strained cells in the ground state's own method, give the speeds and the Debye temperature. Cahill's model gives the conductivity of a glass, and Slack's formula a rough one for the crystal, with no scattering calculated and the anharmonicity guessed from Poisson's ratio. In our test on 51 measured crystals, with r²SCAN's elastic constants, Slack's was typically off by a factor of 2.6, either way. The ground state's own program gives the stresses. Our own scripts fit the elastic constants to them, and apply the published formulas."}, "structure": {"cell": {"a": 3.234, "b": 3.795, "c": 12.089}, "sites": [["Ca", "4i", 0, 0, 0.3508], ["Cu", "2a", 0, 0, 0], ["O", "2d", 0.5, 0, 0.5], ["O", "4i", 0, 0, 0.161]], "relaxed_in": "vdW-DF3-opt2", "starting_structure": "a measured one from the Crystallography Open Database"}, "values": {"longitudinal_sound_speed_of_a_polycrystal_in_km/s": 7.02, "shear_sound_speed_of_a_polycrystal_in_km/s": 3.98, "Debye_mean_of_the_sound_speeds_in_km/s": 4.34, "highest_sound_speed_in_any_direction_in_km/s": 8.35, "lowest_sound_speed_in_any_direction_in_km/s": 3.07, "acoustic_impedance_of_a_polycrystal_in_MRayl": 30.1, "Debye_temperature_from_the_elastic_constants_in_K": 558, "least_lattice_thermal_conductivity_at_300_K_by_Cahill's_model_in_W/(m_K)": 1.26, "lattice_thermal_conductivity_at_300_K_by_Slack's_formula_in_W/(m_K)": 16.7}, "notes_on_the_results": {"notes": ["Sound, from the elastic constants by VASP's vdW-DF3-opt2: in a polycrystal 7.02 km/s lengthwise and 3.98 in shear, from a bulk modulus of 121 GPa, a shear modulus of 67.9 GPa and a density of 4.29 g/cm³. Its acoustic impedance is 30.1 MRayl.", "The three waves' speeds in km/s are 6.59, 3.30 and 3.07 along a; 7.89, 4.93 and 3.07 along b; 7.99, 4.93 and 3.30 along c. Over all directions they range from 3.07 to 8.35.", "Debye temperature: 558 K, from a mean speed of 4.34 km/s, which is over the single crystal's directions and weights the slowest waves most.", "Cahill's model gives 1.26 W/(m K) at 300 K for the conductivity that its lattice would have as a glass, which is roughly the least that it could have.", "Slack's formula gives 17 W/(m K) at 300 K, for 6 atoms in the primitive cell and a Grüneisen parameter of 1.57, which is only guessed from Poisson's ratio, 0.26. No scattering of phonons was calculated."]}, "run_times": {"this_calculation": ["The learned potential PET-OMat, finite-difference Hessian to precondition DFT's relaxation, 9 runs (12 atoms): 11 to 13 s each on 4 vCPUs (AMD EPYC), summing to 1.9 min.", "VASP, vdW-DF3-opt2 relaxation in a fixed cell for the elastic constants, 9 runs (12 atoms, 12×12×12 k-mesh, spin-polarised): from 59 min (2 steps) to 2.5 h (3 steps) on 16 vCPUs, summing to 15 h.", "Together these used 241 vCPU-hours."]}}